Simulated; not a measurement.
{"property": "adsorption energy", "adsorbate": "TiCl4", "adsorbate_name": "titanium tetrachloride", "adsorbate_formula": "Cl4Ti", "surface": "bare amorphous InGaZnO₄", "series": ["Adsorption of the compounds MCl4 on bare amorphous InGaZnO₄, changing the central atom M"], "definition": "The energy of the slab with one adsorbate, less those of the relaxed clean slab and the free adsorbate, so that a negative one means binding. It has no zero-point, thermal or spin–orbit term.", "method": "Plane-wave PAW DFT, with a dipole correction and Gaussian smearing of 0.01 eV, extrapolated to none. r²SCAN+rVV10 relaxed the slabs at a cutoff of 570 eV with the Γ point. rev-vdW-DF2, RPBE-D3, HSE06-D3 and ωB97M-V are self-consistent single points on those structures, at 510 eV (570 for ωB97M-V). D3 is the dftd3 library's, with zero damping for RPBE and Becke–Johnson damping for HSE06. The free adsorbate is in a box, at Γ. The DFT code's cutoffs are the middle of a smooth edge, and its single points have its search for lower electronic states. The slab's runs have no spin, and that with the adsorbate was tested for a magnetic state.", "slab": "The slab was cut from a glass that the learned potential PET-MAD-S 1.6 quenched from the melt, and that r²SCAN+rVV10 relaxed to zero stress. Its lower part is held, and carries three split water molecules. That potential placed the water, and annealed the slab, and r²SCAN+rVV10 then chose among several forms. Its cell has 51 O, 12 Zn, 12 In, 12 Ga and 6 H, and one adsorbate on one side, which is 0.86 per nm².", "search": "The learned potential PET-MAD with D3 and another learned potential proposed poses from 208 starts and 48 further moves. DFT took a few steps in 10 trials, and went on to relax 4. The search was for the whole molecule, and didn't look for its reactions, whose products may lie much lower. Starts were put in contact, so a barrier may lie between the gas and a structure here.", "known_errors": "Against 25 measured energies of small molecules on bare MgO, TiO₂ and ZnO, r²SCAN+rVV10 passed our check. It missed them by 0.12 eV on average (20% of their mean), always binding too strongly, and changes between like cases by 0.08 eV (23%). The other methods' errors in the energies were 9% in rev-vdW-DF2, 17% in RPBE-D3, 24% in HSE06-D3 and 19% in ωB97M-V. None of those adsorbates had Cl or Ti, so this case counts as unchecked. In 76 adsorptions of molecules on silicon and, less often, its oxide and nitride, mostly weak ones, the mean differences from our values corrected to CCSD(T) were 8% (0.05 eV) for r²SCAN+rVV10, 10% for rev-vdW-DF2, 12% for ωB97M-V, 15% for RPBE-D3 and 17% for HSE06-D3. In 70 random cases, two searches that were at least as thorough as this one differed by over 0.05 eV in five (by up to 1.2 eV, or about 50%), and in a sixth only one of them found a minimum with the molecule whole. So a lower structure is missed in a few per cent or more. In 25 cases, 1.3 to 2 times the area moved the energy by 0.02 eV on average (1%), and 0.19 at most. In 27 cases on nine crystalline faces, a slab half as thick again moved it by 0.01 eV on average (1%) and 0.08 at most, but on rutile TiO₂(110) the thickness moved it by up to 0.3 eV (12%). ", "notes": ["This is one patch of 1.2 nm² of one glass, whose sites differ from each other and from other patches'."], "adsorption_energy_eV": {"r²SCAN+rVV10": -3.18, "rev-vdW-DF2": -2.57, "RPBE-D3": -2.28, "HSE06-D3": -3.26, "ωB97M-V": -3.26}, "agreement": "The 5 functionals agree on the sign. They span 0.98 eV, or 31% of r²SCAN+rVV10's value.", "log10_of_the_desorption_rate_per_s": {"about": "Only an estimate, which takes the binding energy for the barrier. Its prefactor of 1e16 per second is assumed, and could be off by two or three powers of ten. Each 0.1 eV of error in the energy is about another, and r²SCAN+rVV10 mostly binds too strongly, so the true rate is probably higher, and may lie outside the range. A reaction may come first.", "150 °C": {"r²SCAN+rVV10": -22, "range_over_the_functionals": [-23, -11]}, "300 °C": {"r²SCAN+rVV10": -12, "range_over_the_functionals": [-13, -4]}}, "in_r²SCAN+rVV10": {"geometry": {"about": "A bond here is a distance within 0.4 Å of the sum of two covalent radii, or 0.3 Å with H.", "binding": "Its Ti is bonded to 2 O of the surface; 1 of its Cl is bonded to 1 Zn of the surface; 1 of its Cl is bonded to 1 In of the surface; 1 of its Cl is bonded to 1 Ga of the surface.", "bonds_to_the_surface": {"adsorbate Ti (which had bonds to 4 Cl) to surface O (which had bonds to 1 Ga and 1 In)": {"ang": [1.86], "bond_index_ICOBI": [0.87]}, "adsorbate Ti (which had bonds to 4 Cl) to surface O (which had bonds to 1 Ga, 1 In and 1 Zn)": {"ang": [2.12], "bond_index_ICOBI": [0.42]}, "adsorbate Cl (which had bonds to 1 Ti) to surface Zn (which had bonds to 3 O)": {"ang": [2.27], "bond_index_ICOBI": [0.25]}, "adsorbate Cl (which had bonds to 1 Ti) to surface In (which had bonds to 4 O)": {"ang": [2.54], "bond_index_ICOBI": [0.48]}, "adsorbate Cl (which had bonds to 1 Ti) to surface Ga (which had bonds to 4 O)": {"ang": [2.54], "bond_index_ICOBI": [0.35]}}, "height_of_its_lowest_Cl_over_the_outermost_O_ang": 0.6, "its_most_changed_bonds_free_and_adsorbed_ang": {"Ti–Cl": [[2.172, 2.542], [2.172, 2.473], [2.172, 2.325], [2.172, 2.204]]}, "largest_move_in_the_slab_but_for_H_ang": {"O": 0.37}, "shortest_distance_to_its_periodic_images_ang": 6.94}, "parts_of_the_energy_eV": {"straining_the_slab": 1.53, "straining_the_adsorbate": 3.1, "joining_the_two_in_those_shapes": -7.81}, "rVV10's_term_within_the_whole_eV": -0.57, "bader_charges_e": {"net_on_the_adsorbate's_atoms": -0.1, "at_its_closest_bonds_before_and_after": {"surface O (which had bonds to 1 Ga and 1 In)": [-1.18, -1.21], "adsorbate Ti (which had bonds to 4 Cl)": [2.03, 2.19], "surface O (which had bonds to 1 Ga, 1 In and 1 Zn)": [-1.27, -1.31], "surface Zn (which had bonds to 3 O)": [1.28, 1.27]}}, "dipole_of_the_free_adsorbate_debye": 0.0, "shift_of_the_vacuum_level_on_adsorption_eV": 0.22, "vibrations": {"about": "Harmonic and unscaled. The slab is fixed but for atoms bonded to the adsorbate (unless 6.5 or more times as heavy as their partner), so some modes are partly the slab's. The zero-point change is with all of it fixed. The adsorbed list has only modes with over 12% of their kinetic energy on the adsorbate, so it may lack the Ti–O stretching against the surface, in which mostly the slab's lighter atom moves. Modes against the surface are rough, and those under 100 cm⁻¹ aren't listed.", "free_per_cm": [505, 502, 502, 384, 133, 133, 133, 113, 113], "adsorbed_per_cm": [456, 446, 414, 397, 349, 307, 271, 253, 246, 234, 209, 195, 188, 183, 174, 156, 147, 132, 119, 113, 108], "change_of_zero_point_energy_on_adsorption_eV": 0.03}, "other_relaxed_structures": [{"binding": "It is split into Cl3Ti (bonded to the surface's O and Zn) and Cl (bonded to the surface's Ga). Within the adsorbate 1 Ti–Cl bond opened. Within the slab 1 Ga–O bond opened.", "energy_from_the_same_zero_eV": -3.0}], "structure": {"about": "In Å, from the slab's nearest atom, with z along the outward normal.", "cell_ang": [[10.829, 0.0, 0.0], [0.318, 10.751, 0.0], [0.0, 0.0, 32.0]], "adsorbate": ["Ti -1.07 -1.39 0.60", "Cl -3.17 -0.41 0.61", "Cl -1.93 -3.69 0.88", "Cl -0.90 -1.11 2.78", "Cl 1.11 -2.71 0.60"], "nearest_atoms_of_the_slab": ["O 0.00 0.00 0.00", "O -1.54 -1.70 -1.45", "Zn -2.01 -3.65 -1.39", "In 1.77 -0.83 -0.96", "Ga -2.82 -0.34 -1.90", "O -2.13 1.38 -1.59", "Zn 1.33 -4.05 -2.11", "O 1.21 -2.20 -2.40", "O -4.54 -0.81 -2.21", "Ga -0.30 1.39 -1.22", "O -3.84 -3.79 -1.99", "O -0.66 -4.85 -2.23", "O -3.92 -6.56 -0.18", "O 2.03 -5.69 -1.41", "O 3.63 -0.22 -0.71"]}}, "orbital_levels_from_the_vacuum_eV": {"about": "A thin slab's edges differ from a thick crystal's, and may be those of either face. An empty level within 1.2 eV of the vacuum is left out.", "r²SCAN+rVV10": {"clean_slab_over_the_whole_zone": {"highest_filled": -7.22, "lowest_empty": -5.28}, "free_adsorbate": {"highest_filled": -8.6, "lowest_empty": -4.53}, "with_the_adsorbate_on_the_mesh": {"highest_filled": -7.51, "lowest_empty": -5.52, "shares_of_those_on_the_adsorbate": [0.02, 0.03]}}, "HSE06": {"clean_slab_over_the_whole_zone": {"highest_filled": -8.01, "lowest_empty": -4.99}, "free_adsorbate": {"highest_filled": -9.23, "lowest_empty": -4.11}, "with_the_adsorbate_on_the_mesh": {"highest_filled": -8.38, "lowest_empty": -5.23, "shares_of_those_on_the_adsorbate": [0.03, 0.02]}}}, "runs_below": "They are those on the slab with its adsorbate, and any that ran out of memory. The references' had like inputs, and are left out with their warnings. The first steps were stopped after six on purpose, which the DFT code can call a failure.", "run_times": ["relaxations with a learned potential, and not DFT (98 atoms): 39 s on one shared H100.", "search for poses with the learned potential PET-MAD-S 1.6.0 and D3 (98 atoms): 556 s on 16 vCPUs (Intel Xeon).", "r²SCAN+rVV10 first steps from several poses in the DFT code, 3 runs (98 atoms): 167 to 353 s each on 8 vCPUs (AMD EPYC).", "r²SCAN+rVV10 relaxation, 4 runs (98 atoms): 94 to 173 s each on 8 vCPUs (AMD EPYC).", "r²SCAN+rVV10 forces at displaced structures, for vibrations, in the DFT code (98 atoms): 1,930 s on 8 vCPUs (AMD EPYC).", "r²SCAN+rVV10 single point, 2 runs (98 atoms): 168 to 248 s each on 8 vCPUs (AMD EPYC).", "rev-vdW-DF2 and RPBE single points (98 atoms): 29 s on 8 vCPUs (AMD EPYC).", "HSE06 single point (98 atoms): 16 s on one H200.", "ωB97M-V single point (98 atoms): 23 s on one H200."]}